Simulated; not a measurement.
{"formula": "Na3MoO4Cl", "space_group": "P4/nmm", "property": "lattice thermal conductivity", "of": {"temperature_K": 300}, "method": {"name": "the phonons' Boltzmann equation with three-phonon, four-phonon and isotope scattering, and wave-like tunnelling between branches, on forces from r²SCAN", "program": "The DFT code, and phono3py 4.13, with our own scripts for the force constants, the four-phonon rates and the isotopes' scattering", "known_error": "In our test of r²SCAN near 300 K on 7 crystals with such strongly damped phonons, it was typically a factor of 1.4 from the measured value, and mostly too low. Our first tests had four-phonon rates from the quartic constants alone. With this record's method, on r²SCAN's or r²SCAN+rVV10's forces from the DFT code, 68 crystals' conductivities near 300 K lay a median of 12% above their measured values, and missed them by a factor of 1.3 on average. Most of those have no molecular ion."}, "notes": ["The conductivity is a mean over directions, for the perfect lattice as it is at 0 K, whether or not that survives to this temperature.", "The force constants were fitted to the forces in 66 randomly displaced supercells, with Born charges found by perturbation theory with r²SCAN.", "The strongest bonds set the cubic forces' share, which says little of a loosely held atom.", "The carriers' medians are weighted by the heat that each mode carries, and that of the free path needn't be the product of the other two. These medians follow whichever modes still carry the heat, so more scattering can raise them.", "Branches are counted from the lowest at each wavevector.", "The phonons' mesh has 441 wavevectors, and a listed mode's share of the heat is that of all its equivalent wavevectors together. The modes nearest Γ also stand for the longer waves that the mesh misses, so their shares, and those of the lowest frequencies, depend on the mesh. The four-phonon rates are sampled at random, so the lifetime and share of a mode that is scattered mostly that way can be far off.", "Tunnelling between branches is in the conductivity, and is left out of the shares of the heat and of the medians.", "An element's sites are numbered in the order in which the structure lists them.", "Wavevectors q are in the reciprocal axes of the conventional cell.", "The remaining notes are on the crystal's structure and ground state.", "In a wide-gap oxide of Ti, V, Nb, Ta, Mo or W, the gap in r²SCAN is typically 0 to 15% below the measured edge of absorption, by our tests."], "caution": "Some of these results are doubtful; see the notes after them.", "values": {"conductivity_W_per_m_K": 1.3, "conductivity_by_axis_W_per_m_K": {"a": 1.4, "b": 1.4, "c": 1.2}, "isotopically_pure_conductivity_W_per_m_K": null, "conductivity_in_100_nm_grains_W_per_m_K": 1.2, "conductivity_by_axis_within_one_100_nm_grain_W_per_m_K": {"a": 1.3, "b": 1.3, "c": 1.1}, "frequency_below_which_heat_is_carried_in_100_nm_grains_cm-1": {"50%": 72, "90%": 360}, "percent_of_heat_by_the_lowest_three_branches_in_100_nm_grains": 52, "lattice_thermal_diffusivity_mm2_per_s": 0.64, "isochoric_heat_capacity_MJ_per_m3_K": 2.08, "heat_carriers": {"median_free_path_nm": 5.1, "median_speed_km_per_s": 2.1, "median_lifetime_ps": 2.4, "percent_of_heat_capacity_that_carries_half_the_heat": 2.4}, "frequency_below_which_heat_is_carried_cm-1": {"50%": 68, "90%": 350}, "percent_of_heat_by_frequency_cm-1": {"0 to 100": 65, "100 to 200": 18, "200 to 300": 6, "300 to 400": 2, "400 to 500": 0, "500 to 600": 0, "600 to 700": 0, "700 to 800": 0, "800 to 900": 9}, "percent_of_heat_by_branch": {"1": 17, "2": 20, "3": 18, "4": 3, "5": 4, "6": 1, "7 to 54": 37}, "modes_that_carry_the_most_heat": [{"branch": 3, "at": "q = (1/7, 0, 0)", "equivalent_wavevectors": 4, "frequency_cm-1": 32, "speed_km_per_s": 4.8, "lifetime_ps": 7.2, "percent_of_heat": 3.7}, {"branch": 2, "at": "q = (1/7, 0, 1/9)", "equivalent_wavevectors": 8, "frequency_cm-1": 27, "speed_km_per_s": 2.8, "lifetime_ps": 11, "percent_of_heat": 3.5}, {"branch": 3, "at": "q = (1/7, 0, 1/9)", "equivalent_wavevectors": 8, "frequency_cm-1": 44, "speed_km_per_s": 4.4, "lifetime_ps": 3.0, "percent_of_heat": 2.3}, {"branch": 3, "at": "q = (1/7, 1/7, 0)", "equivalent_wavevectors": 4, "frequency_cm-1": 44, "speed_km_per_s": 4.7, "lifetime_ps": 5.0, "percent_of_heat": 2.1}, {"branch": 1, "at": "q = (1/7, 1/7, 1/9)", "equivalent_wavevectors": 8, "frequency_cm-1": 31, "speed_km_per_s": 2.7, "lifetime_ps": 7.7, "percent_of_heat": 2.0}, {"branch": 3, "at": "q = (1/7, 1/7, 1/9)", "equivalent_wavevectors": 8, "frequency_cm-1": 53, "speed_km_per_s": 4.3, "lifetime_ps": 3.0, "percent_of_heat": 1.9}, {"branch": 2, "at": "q = (1/7, 0, 0)", "equivalent_wavevectors": 4, "frequency_cm-1": 18, "speed_km_per_s": 2.8, "lifetime_ps": 11, "percent_of_heat": 1.9}, {"branch": 3, "at": "q = (0, 0, 1/9)", "equivalent_wavevectors": 2, "frequency_cm-1": 33, "speed_km_per_s": 4.6, "lifetime_ps": 7.0, "percent_of_heat": 1.9}], "heat_capacity_weighted_anharmonic_linewidth_percent_of_frequency": 5.3, "cubic_forces_at_classical_thermal_displacements_percent_of_harmonic": 17, "four_phonon_percent_of_heat_carrying_phonons_scattering": 26, "tunnelling_percent_of_conductivity": 23}, "structure": {"origin_choice": 2, "cell": {"a": 7.456, "c": 5.304}, "sites": [["Na", "2c", 0.25, 0.25, 0.3566], ["Na", "4d", 0, 0, 0], ["Mo", "2b", 0.75, 0.25, 0.5], ["O", "8i", 0.25, 0.5602, 0.299], ["Cl", "2c", 0.25, 0.25, 0.8415]], "relaxed_in": "r²SCAN", "starting_structure": "a measured one from the Crystallography Open Database"}, "ground_state": {"method": "r²SCAN", "program": "dft", "energy_above_hull_meV_per_atom": 1, "magnetic_order": "none"}, "notes_on_the_results": {"notes": ["The isotopes' scattering is by Tamura's formula, with each atom's density of modes from our own sum over 18,518 wavevectors, in place of phono3py's widths.", "The four-phonon rates are our own sum of the golden rule. Beside the quartic constants, their amplitude has the cubic ones in second order, which cancel much of the quartic term where stiff bonds swing.", "Resonances, which the three-phonon rates already count, are subtracted from the four-phonon ones, and a rate that then falls below zero is set to zero.", "The isotopically pure conductivity isn't given, since it's sensitive to the four-phonon rates. A mode whose rate is set to zero may be left with hardly any scattering but the isotopes'.", "The conductivity would be 39% higher without four-phonon scattering, and unchanged in the relaxation-time approximation.", "Our own correction for the longest sound waves, which phono3py's mesh samples poorly, gives 7% of the conductivity.", "The grains' walls are taken to scatter every phonon. The conductivity in grains includes 0.31 W/(m K) of tunnelling, which was calculated again with the walls' scattering added to the modes' widths. The values by axis within one grain include tunnelling.", "Tunnelling isn't calculated again for the mean value without four-phonon scattering, but is held at 0.31 W/(m K).", "By the fitted force constants, the lowest optical mode at Γ is 86 cm⁻¹, moving the atoms mostly along c, with 60% of its kinetic energy on Mo and 40% on O; and the lowest mode of the waves that double the cell, at X, is 56 cm⁻¹, moving the atoms mostly along c, with 39% of its kinetic energy on Mo, 25% on O, 23% on Na (16% on Na2) and 13% on Cl. A mode can be low because its atoms are heavy, so these shares needn't show which atom is held most loosely.", "At 300 K its phonons are strongly damped. Heat then also shifts their frequencies, which is left out, and can change the value by a third or more.", "A separate calculation of its harmonic spectrum, by frozen waves, found no imaginary mode at its own wavevectors."]}, "run_times": {"this_property": ["Drawing of randomly displaced supercells: 1 s on 4 vCPUs (AMD EPYC).", "r²SCAN single point, 60 runs: from 7 s (90 atoms, 2 k-points) to 20 s (90 atoms, 2×2×2 k-mesh) on 16 vCPUs, summing to 11 min.", "r²SCAN single point, 10 runs: from 13 s to 20 s (both of those: 54 atoms, 4 k-points) on 4 vCPUs (AMD EPYC), summing to 2.6 min.", "r²SCAN DFPT permittivity and Born charges with their ground state (18 atoms, 45 k-points, further k-points of its own for the field's response): 10 s on 16 vCPUs (Intel Xeon).", "phono3py and our own script, phonon Boltzmann transport with three-phonon scattering and randomly sampled four-phonon processes, after a fit of force constants to given forces (18 atoms, 441 three-phonon q-points): 12 min on 16 vCPUs (AMD EPYC).", "Together these used 6.2 vCPU-hours."]}}